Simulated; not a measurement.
{"formula": "Ti7Te12", "space_group": "P-1", "property": "relaxed structure and formation energy", "method": {"name": "r²SCAN+rVV10", "program": "dft", "known_error": "On compounds with a large volume per atom in our tests, it missed measured formation enthalpies by 0.06 eV per atom and volumes by 1.7% on average. Its competing phases and elements may have used any of our builds. Put on one zero, their energies agreed within 0.13 meV per atom in nine of ten, but about one magnetic run in fifty ended in another state."}, "notes": ["A learned potential took the relaxation's first steps, and DFT finished it. No distortion of lower symmetry was looked for, except any that an order of spins or orbitals brings, so the crystal may be unstable against one.", "The values with spin–orbit coupling rest on a further run, with no atom moved and the spins started along c. All the others leave it out.", "The hull is built from a list of measured and predicted phases of these elements, in the same method. Most of those were relaxed by a learned potential and then loosely by DFT, which in a few left the potential's cell as it was.", "In our tests the cohesive energies of 22 transition metals missed by 0.4 eV per atom on average, and a compound carries its elements' errors in proportion.", "The states at the Fermi level are averaged over about 0.1 eV.", "A label such as Ti1 counts that element's sites, in the structure's order.", "The formation energy is relative to ω-Ti (lower in r²SCAN+rVV10 than its usual form) and trigonal Te.", "Our list of phases has no other structure of this formula, so none was compared.", "r²SCAN+rVV10 can give a metal moments that are too large, or that the real one lacks, and can choose the wrong order."], "structure": {"cell": {"a": 7.688, "b": 10.154, "c": 13.29, "alpha": 80.44, "beta": 89.83, "gamma": 79}, "sites": [["Ti", "1a", 0, 0, 0], ["Ti", "1d", 0.5, 0, 0], ["Ti", "2i", 0.0799, 0.6657, 0.5046], ["Ti", "2i", 0.1713, 0.3224, -0.0006], ["Ti", "2i", 0.2528, 0.9891, 0.5084], ["Ti", "2i", 0.3205, 0.7235, 0.7388], ["Ti", "2i", 0.3348, 0.6711, 0.998], ["Ti", "2i", 0.4255, 0.3274, 0.4922], ["Te", "2i", 0.0211, 0.8642, 0.6303], ["Te", "2i", 0.0636, 0.7503, 0.127], ["Te", "2i", 0.1035, 0.5811, 0.8744], ["Te", "2i", 0.132, 0.4764, 0.3718], ["Te", "2i", 0.2006, 0.1944, 0.6242], ["Te", "2i", 0.2298, 0.0785, 0.1282], ["Te", "2i", 0.27, 0.9226, 0.8692], ["Te", "2i", 0.2962, 0.8024, 0.377], ["Te", "2i", 0.3701, 0.5148, 0.6292], ["Te", "2i", 0.392, 0.418, 0.1285], ["Te", "2i", 0.4402, 0.2502, 0.8718], ["Te", "2i", 0.4541, 0.1321, 0.3679]], "relaxed_in": "r²SCAN+rVV10", "before_relaxation": {"source": "a guess, made by putting other elements into another crystal's structure, and relaxing or resizing it with learned potentials", "space_group": "P-1", "cell": {"a": 7.728, "b": 10.207, "c": 13.41, "alpha": 80.47, "beta": 89.88, "gamma": 79.08}, "sites": [["Ti", "1a", 0, 0, 0], ["Ti", "1d", 0.5, 0, 0], ["Ti", "2i", 0.0809, 0.6657, 0.504], ["Ti", "2i", 0.173, 0.3183, 0.0002], ["Ti", "2i", 0.2525, 0.9924, 0.5044], ["Ti", "2i", 0.3178, 0.723, 0.7356], ["Ti", "2i", 0.333, 0.6709, 0.9973], ["Ti", "2i", 0.4189, 0.3283, 0.4958], ["Te", "2i", 0.0236, 0.8657, 0.6304], ["Te", "2i", 0.0636, 0.75, 0.1258], ["Te", "2i", 0.1029, 0.5806, 0.8748], ["Te", "2i", 0.1333, 0.4759, 0.3733], ["Te", "2i", 0.2006, 0.1945, 0.6239], ["Te", "2i", 0.2306, 0.077, 0.1276], ["Te", "2i", 0.2699, 0.9209, 0.8692], ["Te", "2i", 0.2982, 0.8033, 0.3771], ["Te", "2i", 0.3712, 0.5164, 0.6292], ["Te", "2i", 0.394, 0.4171, 0.1282], ["Te", "2i", 0.4409, 0.2492, 0.8737], ["Te", "2i", 0.4568, 0.1341, 0.3686]]}}, "values": {"formation_energy_eV_per_atom": -0.83, "energy_above_hull_meV_per_atom": 25, "cohesive_energy_eV_per_atom": 4.22, "band_gap_eV": 0.0, "states_at_fermi_level_per_eV_per_atom": 0.46, "unenhanced_sommerfeld_coefficient_mJ_per_K2_per_mol_of_atoms": 1.07, "density_g_per_cm3": 6.17, "volume_Å3_per_atom": 26.42, "magnetic_order": "antiferromagnetic", "kind_of_order_is_decided_in_this_method": true, "net_moment_μB_per_formula_unit": 0.0, "formation_energy_with_spin_orbit_eV_per_atom": -0.825, "band_gap_with_spin_orbit_eV": 0.0, "states_at_fermi_level_with_spin_orbit_per_eV_per_atom": 0.47, "dimensions_of_bonding": 3, "is_polar": false, "nearest_neighbours_Å": {"Ti–Te": 2.73}, "neighbours": {"Ti1, Ti2, Ti3, Ti4, Ti5 and Ti8": "6 Te at 2.73 to 2.82 Å [TiTe₆ octahedron, angles 81 to 97°]", "Ti6 and Ti7": "6 Te at 2.73 to 2.86 Å and 1 Ti at 3.40 Å [TiTe₆ octahedron, angles 86 to 96°]", "Te1, Te7 and Te9": "4 Ti at 2.73 to 2.85 Å", "Te2, Te4 and Te5": "3 Ti at 2.74 to 2.82 Å", "Te3 and Te10": "4 Ti at 2.80 to 2.86 Å", "Te6, Te8 and Te11": "3 Ti at 2.73 to 2.77 Å", "Te12": "4 Ti at 2.73 to 2.82 Å"}, "lowest_mixture_of_other_formulas": [{"formula": "Ti5Te8", "space_group": "C2/m", "share_of_atoms": 0.684, "formation_energy_eV_per_atom": -0.867, "structure_is_from": "the Materials Project"}, {"formula": "TiTe2", "space_group": "P-3m1", "share_of_atoms": 0.316, "formation_energy_eV_per_atom": -0.83, "structure_is_from": "the Materials Project"}], "energy_above_that_mixture_meV_per_atom": 25}, "notes_on_the_results": {"notes": ["Through its 6 Te, each Ti shares a face with 0 to 1 Ti, edges with 3 to 7 Ti, and corners with 0 to 9 Ti (Ti–Te–Ti 131 to 172°).", "The relaxed crystal is itself among the listed phases, one built by analogy with a form of Ti₇S₁₂."]}, "run_times": {"relaxation_and_ground_state": ["The learned potential PET-MAD, first guess at the structure, which DFT may not use (38 atoms): 10 s on 4 vCPUs (AMD EPYC).", "r²SCAN+rVV10 single point, 65 runs: from 24 s (38 atoms, 12 k-points, spin-polarised) to 14 min (76 atoms, 24 k-points, spin-polarised, light settings) on 16 vCPUs, summing to 3.0 h.", "r²SCAN+rVV10 relaxation, 3 runs (spin-polarised): from 3.6 min (76 atoms, 24 k-points, 6 steps) to 5.9 min (38 atoms, 40 k-points, 6 steps) on 16 vCPUs, summing to 15 min.", "r²SCAN+rVV10 single point, with its SCF unconverged, 3 runs (38 atoms, 36 k-points, spin-polarised, light settings): 9.1 to 44 min each on 16 vCPUs, summing to 66 min.", "r²SCAN+rVV10 single point, 4 runs (38 atoms, 36 k-points, spin-polarised, light settings): 14 to 23 min each on 32 vCPUs (Intel Xeon), summing to 69 min.", "r²SCAN+rVV10 single point with band energies (76 atoms, 56 k-points, bands at 78 k-points, spin-polarised): 7.1 min on 16 vCPUs (AMD EPYC).", "r²SCAN+rVV10 single point with density of states (76 atoms, 12 k-points, 96-point k-mesh for the density of states, spin-polarised): 3.7 min on 16 vCPUs (AMD EPYC).", "r²SCAN+rVV10+SOC single point with density of states (76 atoms, 12 k-points, 96-point k-mesh for the density of states): 43 min on 16 vCPUs (Intel Xeon).", "Together these used 121 vCPU-hours."]}}